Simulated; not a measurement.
{"series": "Core levels after adsorption of H2S and the thiols, RSH, on bare Ru(0001)", "what_changes": "the group R", "about": "These values are gathered from the members' own records, and the series may have further members that aren't given here. A pair of members is compared in the methods that have both. The methods disagree on it if two put it in opposite orders, each by more than any stated margin, and it's otherwise too close to tell if one is within that margin. Signs are counted likewise. A percentage is null where the mean size is within the margin. Agreement between methods doesn't show that they're right.", "quantities": [{"quantity": "S 2p3/2 binding energy from the Fermi level, in eV", "methods_and_checks": ["Plane-wave PAW DFT in VASP 6.6.1, as the difference of total energies with and without a core hole, corrected on a surface for the hole's periodic images. Each functional takes the same structure, which r²SCAN+rVV10 in our DFT code relaxed, mostly from a learned potential's proposal. Each element's binding energies are tied to one measured line, so the functionals' agreement on their size shows little, and it's their changes between members that test them. The runs have a frozen core, and on our test molecules r²SCAN's 2p shifts of Al, Si, P and S were on average 6 to 7% larger than all-electron PySCF's, by up to 0.6 eV, and some metals' were off by as large a share or more. A small shift whose initial- and final-state parts nearly cancel can be off by a larger one. A member with unlike atoms of an element gives the sort that its note names. Unless the quantity names an element, that atom can be of another element from one member to the next, as the one that binds comes first. Outside metals each face has its own zero, its vacuum level, so a change of binding energy between faces includes that of their potentials, and spectra wouldn't show it as it stands. Members can differ in their site and coverage, and their own records have the known errors."], "members": [{"member": "H2S", "note": "2p3/2 of S in H2S, bonded to 2 H, and to 2 Ru of the surface", "r²SCAN": 164.23, "RPBE": 164.17, "PBEsol": 164.15}, {"member": "MeSH", "note": "2p3/2 of S in MeSH, bonded to H and C, and to 2 Ru of the surface; its sort is unchecked against measurements", "r²SCAN": 164.16, "RPBE": 164.12, "PBEsol": 164.12}, {"member": "EtSH", "note": "2p3/2 of S in EtSH, bonded to H and C, and to 2 Ru of the surface; its sort is unchecked against measurements", "r²SCAN": 164.06, "RPBE": 164.03, "PBEsol": 164.03}, {"member": "BuSH", "note": "2p3/2 of S in BuSH, bonded to H and C, and to 2 Ru of the surface; its sort is unchecked against measurements", "r²SCAN": 164.01, "RPBE": 163.99, "PBEsol": 163.98}, {"member": "HexSH", "note": "2p3/2 of S in HexSH, bonded to H and C, and to 2 Ru of the surface; its sort is unchecked against measurements", "r²SCAN": 164.0, "RPBE": 163.97, "PBEsol": 163.96}, {"member": "PhSH", "note": "2p3/2 of S in PhSH, bonded to H and C, and to 2 Ru of the surface; its sort is unchecked against measurements", "r²SCAN": 164.17, "RPBE": 164.12, "PBEsol": 164.15}], "agreement": {"margin": 0.1, "all methods": {"on_each_member's_sign": {"agree": 6, "disagree": 0}, "on_each_pair's_order": {"agree": 7, "disagree": 0, "too_close_to_tell": 8}}, "RPBE against r²SCAN": {"on_each_member's_sign": {"agree": 6, "disagree": 0}, "on_each_pair's_order": {"agree": 7, "disagree": 0, "too_close_to_tell": 8}, "mean_difference": -0.0383, "mean_absolute_difference_as_percent_of_the_mean_size": 0.0, "mean_absolute_difference_in_changes_between_members_as_percent_of_their_mean_size": 15.6}, "PBEsol against r²SCAN": {"on_each_member's_sign": {"agree": 6, "disagree": 0}, "on_each_pair's_order": {"agree": 8, "disagree": 0, "too_close_to_tell": 7}, "mean_difference": -0.04, "mean_absolute_difference_as_percent_of_the_mean_size": 0.0, "mean_absolute_difference_in_changes_between_members_as_percent_of_their_mean_size": 19.7}}}, {"quantity": "shift of the named atom's line from the free molecule's, in eV", "methods_and_checks": ["Plane-wave PAW DFT in VASP 6.6.1, as the difference of total energies with and without a core hole, corrected on a surface for the hole's periodic images. Each functional takes the same structure, which r²SCAN+rVV10 in our DFT code relaxed, mostly from a learned potential's proposal. Each element's binding energies are tied to one measured line, so the functionals' agreement on their size shows little, and it's their changes between members that test them. The runs have a frozen core, and on our test molecules r²SCAN's 2p shifts of Al, Si, P and S were on average 6 to 7% larger than all-electron PySCF's, by up to 0.6 eV, and some metals' were off by as large a share or more. A small shift whose initial- and final-state parts nearly cancel can be off by a larger one. A member with unlike atoms of an element gives the sort that its note names. Unless the quantity names an element, that atom can be of another element from one member to the next, as the one that binds comes first. Outside metals each face has its own zero, its vacuum level, so a change of binding energy between faces includes that of their potentials, and spectra wouldn't show it as it stands. Members can differ in their site and coverage, and their own records have the known errors."], "members": [{"member": "H2S", "note": "2p3/2 of S in H2S, bonded to 2 H, and to 2 Ru of the surface; counted from free H2S's S bonded to 2 H", "r²SCAN": -0.92, "RPBE": -1.17, "PBEsol": -0.87}, {"member": "MeSH", "note": "2p3/2 of S in MeSH, bonded to H and C, and to 2 Ru of the surface; counted from free MeSH's S bonded to H and C; its sort is unchecked against measurements", "r²SCAN": -0.25, "RPBE": -0.46, "PBEsol": -0.21}, {"member": "EtSH", "note": "2p3/2 of S in EtSH, bonded to H and C, and to 2 Ru of the surface; counted from free EtSH's S bonded to H and C; its sort is unchecked against measurements", "r²SCAN": -0.06, "RPBE": -0.26, "PBEsol": -0.02}, {"member": "BuSH", "note": "2p3/2 of S in BuSH, bonded to H and C, and to 2 Ru of the surface; counted from free BuSH's S bonded to H and C; its sort is unchecked against measurements", "r²SCAN": 0.02, "RPBE": -0.16, "PBEsol": 0.07}, {"member": "PhSH", "note": "2p3/2 of S in PhSH, bonded to H and C, and to 2 Ru of the surface; counted from free PhSH's S bonded to H and C; its sort is unchecked against measurements", "r²SCAN": -0.19, "RPBE": -0.36, "PBEsol": -0.11}], "agreement": {"margin": 0.1, "all methods": {"on_each_member's_sign": {"agree": 3, "disagree": 0, "too_close_to_tell": 2}, "on_each_pair's_order": {"agree": 7, "disagree": 0, "too_close_to_tell": 3}}, "RPBE against r²SCAN": {"on_each_member's_sign": {"agree": 3, "disagree": 0, "too_close_to_tell": 2}, "on_each_pair's_order": {"agree": 7, "disagree": 0, "too_close_to_tell": 3}, "mean_difference": -0.202, "mean_absolute_difference_as_percent_of_the_mean_size": 70.1, "mean_absolute_difference_in_changes_between_members_as_percent_of_their_mean_size": 9.2}, "PBEsol against r²SCAN": {"on_each_member's_sign": {"agree": 3, "disagree": 0, "too_close_to_tell": 2}, "on_each_pair's_order": {"agree": 7, "disagree": 0, "too_close_to_tell": 3}, "mean_difference": 0.052, "mean_absolute_difference_as_percent_of_the_mean_size": 18.1, "mean_absolute_difference_in_changes_between_members_as_percent_of_their_mean_size": 4.3}}}, {"quantity": "shift from the substrate's own line, of a surface atom that the species has changed, in eV", "methods_and_checks": ["Plane-wave PAW DFT in VASP 6.6.1, as the difference of total energies with and without a core hole, corrected on a surface for the hole's periodic images. Each functional takes the same structure, which r²SCAN+rVV10 in our DFT code relaxed, mostly from a learned potential's proposal. Each element's binding energies are tied to one measured line, so the functionals' agreement on their size shows little, and it's their changes between members that test them. The runs have a frozen core, and on our test molecules r²SCAN's 2p shifts of Al, Si, P and S were on average 6 to 7% larger than all-electron PySCF's, by up to 0.6 eV, and some metals' were off by as large a share or more. A small shift whose initial- and final-state parts nearly cancel can be off by a larger one. A member with unlike atoms of an element gives the sort that its note names. Unless the quantity names an element, that atom can be of another element from one member to the next, as the one that binds comes first. Outside metals each face has its own zero, its vacuum level, so a change of binding energy between faces includes that of their potentials, and spectra wouldn't show it as it stands. Members can differ in their site and coverage, and their own records have the known errors."], "members": [{"member": "H2S", "note": "3d5/2 of surface Ru bonded to 9 Ru, and to S of the species", "r²SCAN": -0.26, "RPBE": -0.25, "PBEsol": -0.24}, {"member": "MeSH", "note": "3d5/2 of surface Ru bonded to 9 Ru, and to S of the species; its sort is unchecked against measurements", "r²SCAN": -0.24, "RPBE": -0.23, "PBEsol": -0.22}, {"member": "EtSH", "note": "3d5/2 of surface Ru bonded to 9 Ru, and to S of the species; its sort is unchecked against measurements", "r²SCAN": -0.24, "RPBE": -0.23, "PBEsol": -0.22}, {"member": "BuSH", "note": "3d5/2 of surface Ru bonded to 9 Ru, and to S of the species; its sort is unchecked against measurements", "r²SCAN": -0.24, "RPBE": -0.24, "PBEsol": -0.22}, {"member": "HexSH", "note": "3d5/2 of surface Ru bonded to 9 Ru, and to S of the species; its sort is unchecked against measurements", "r²SCAN": -0.25, "RPBE": -0.24, "PBEsol": -0.22}, {"member": "PhSH", "note": "3d5/2 of surface Ru bonded to 9 Ru, and to C of the species; its sort is unchecked against measurements", "r²SCAN": -0.28, "RPBE": -0.25, "PBEsol": -0.23}], "agreement": {"margin": 0.1, "all methods": {"on_each_member's_sign": {"agree": 6, "disagree": 0}, "on_each_pair's_order": {"agree": 0, "disagree": 0, "too_close_to_tell": 15}}, "RPBE against r²SCAN": {"on_each_member's_sign": {"agree": 6, "disagree": 0}, "on_each_pair's_order": {"agree": 0, "disagree": 0, "too_close_to_tell": 15}, "mean_difference": 0.0117, "mean_absolute_difference_as_percent_of_the_mean_size": 4.6, "mean_absolute_difference_in_changes_between_members_as_percent_of_their_mean_size": null}, "PBEsol against r²SCAN": {"on_each_member's_sign": {"agree": 6, "disagree": 0}, "on_each_pair's_order": {"agree": 0, "disagree": 0, "too_close_to_tell": 15}, "mean_difference": 0.0267, "mean_absolute_difference_as_percent_of_the_mean_size": 10.6, "mean_absolute_difference_in_changes_between_members_as_percent_of_their_mean_size": null}}}, {"quantity": "C 1s binding energy from the Fermi level, in eV", "methods_and_checks": ["Plane-wave PAW DFT in VASP 6.6.1, as the difference of total energies with and without a core hole, corrected on a surface for the hole's periodic images. Each functional takes the same structure, which r²SCAN+rVV10 in our DFT code relaxed, mostly from a learned potential's proposal. Each element's binding energies are tied to one measured line, so the functionals' agreement on their size shows little, and it's their changes between members that test them. The runs have a frozen core, and on our test molecules r²SCAN's 2p shifts of Al, Si, P and S were on average 6 to 7% larger than all-electron PySCF's, by up to 0.6 eV, and some metals' were off by as large a share or more. A small shift whose initial- and final-state parts nearly cancel can be off by a larger one. A member with unlike atoms of an element gives the sort that its note names. Unless the quantity names an element, that atom can be of another element from one member to the next, as the one that binds comes first. Outside metals each face has its own zero, its vacuum level, so a change of binding energy between faces includes that of their potentials, and spectra wouldn't show it as it stands. Members can differ in their site and coverage, and their own records have the known errors."], "members": [{"member": "MeSH", "note": "1s of C in MeSH, bonded to 3 H and S; its sort is unchecked against measurements", "r²SCAN": 284.97, "RPBE": 284.94, "PBEsol": 284.9}, {"member": "EtSH", "note": "1s of C in EtSH, bonded to 2 H, C and S; its sort is unchecked against measurements", "r²SCAN": 285.02, "RPBE": 284.99, "PBEsol": 284.98}, {"member": "BuSH", "note": "1s of C in BuSH, bonded to 2 H, C and S; its sort is unchecked against measurements", "r²SCAN": 284.94, "RPBE": 284.91, "PBEsol": 284.9}, {"member": "HexSH", "note": "1s of C in HexSH, bonded to 2 H, C and S; its sort is unchecked against measurements", "r²SCAN": 284.96, "RPBE": 284.92, "PBEsol": 284.92}, {"member": "PhSH", "note": "1s of C in PhSH, bonded to H and 2 C, and to Ru of the surface; the mean of 2 at 284.29 and 1 at 284.70 in r²SCAN; its sort is unchecked against measurements", "r²SCAN": 284.42, "RPBE": 284.42, "PBEsol": 284.51}], "agreement": {"margin": 0.1, "all methods": {"on_each_member's_sign": {"agree": 5, "disagree": 0}, "on_each_pair's_order": {"agree": 4, "disagree": 0, "too_close_to_tell": 6}}, "RPBE against r²SCAN": {"on_each_member's_sign": {"agree": 5, "disagree": 0}, "on_each_pair's_order": {"agree": 4, "disagree": 0, "too_close_to_tell": 6}, "mean_difference": -0.026, "mean_absolute_difference_as_percent_of_the_mean_size": 0.0, "mean_absolute_difference_in_changes_between_members_as_percent_of_their_mean_size": 6.5}, "PBEsol against r²SCAN": {"on_each_member's_sign": {"agree": 5, "disagree": 0}, "on_each_pair's_order": {"agree": 4, "disagree": 0, "too_close_to_tell": 6}, "mean_difference": -0.02, "mean_absolute_difference_as_percent_of_the_mean_size": 0.0, "mean_absolute_difference_in_changes_between_members_as_percent_of_their_mean_size": 26.0}}}]}